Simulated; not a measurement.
{"formula": "Na3CuH4", "space_group": "Pmn2_1", "property": "refractive index and optical absorption", "method": {"name": "r²SCAN by independent particles, moved to HSE06's gap, without excitons, local fields, phonons or spin–orbit coupling", "program": "dft", "known_error": "In our tests on 54 crystals with direct gaps over 1.2 eV, it missed the refractive index measured below the gap by 3% on average, while Abbe numbers were about a quarter too high, and absorption near the edge was often only half the measured."}, "notes": ["The onsets share the error of HSE06's gap. In our tests on 80 compounds of Cu or Ag, HSE06 missed the measured gap by 0.35 eV on average, and was usually too narrow.", "Coordinates of k are in the reciprocal axes of the conventional cell.", "The remaining notes are on the crystal's structure and ground state.", "The gap in r²SCAN is typically 20 to 30% too narrow, by our tests."], "values": {"refractive_index_at_long_wavelengths": 1.88, "electronic_permittivity": 3.54, "refractive_index_at_589_nm": 1.99, "refractive_index_at_589_nm_by_polarisation": {"along a": 1.97, "along b": 2.01, "along c": 1.98}, "birefringence_at_long_wavelengths": 0.023, "birefringence_at_589_nm": 0.033, "abbe_number": 11, "onset_of_direct_absorption_at_1_per_μm_eV": 3.61, "onset_above_band_gap_eV": 0.38, "onset_of_direct_absorption_at_10_per_μm_eV": 3.84, "direct_absorption_at_589_nm_per_μm": 0, "efficiency_of_an_ideal_solar_cell_0.5_μm_thick_by_direct_absorption_percent": 1.1}, "structure": {"cell": {"a": 6.771, "b": 5.904, "c": 5.4}, "sites": [["Na", "2a", 0, 0.1153, 0], ["Na", "4b", 0.2431, 0.3259, 0.498], ["Cu", "2a", 0, 0.8092, 0.4933], ["H", "2a", 0, 0.078, 0.5726], ["H", "2a", 0, 0.7895, 0.1943], ["H", "4b", 0.2057, 0.6933, 0.5875]], "relaxed_in": "r²SCAN", "starting_structure": "a calculated one from the Alexandria database"}, "ground_state": {"method": "r²SCAN", "program": "dft", "energy_above_hull_meV_per_atom": 40, "magnetic_order": "none"}, "notes_on_the_results": {"notes": ["Every transition is moved up by 0.80 eV, which makes the least direct gap 3.23 eV, as in HSE06. That is also its band gap, to within 0.02 eV.", "The transition across r²SCAN's least direct gap, at a point near k = (0, 0.08, 0), is weak: its Kane energy 2|p|²/m is 0.05 eV, as a mean over polarisations (0.00 along a, 0.11 along b and 0.03 along c). The first transition at that point whose mean Kane energy is 1 eV or more lies 0.51 eV higher.", "Direct absorption that is under 1 per μm, but can still matter in a thick piece, begins at the least direct gap of 3.23 eV.", "The polarisations' onsets lie close together: their spread, from where one reaches 1 per μm to where all do, is 0.04 eV.", "Up to 10 eV, the mean ε₂, smoothed by 0.1 eV, has peaks of 6.4 at 4.7 eV and 3.0 at 7.6 eV."]}, "run_times": {"this_property": ["HSE06 single point with band energies (16 atoms, 54 k-points, bands at 9 k-points): 35 s on 16 vCPUs (AMD EPYC).", "r²SCAN single point with independent-particle optics (16 atoms, 72 k-points, 98 bands, k·p interpolation between the k-points): 79 s on 4 vCPUs (Intel Xeon).", "r²SCAN single point with independent-particle optics (16 atoms, 72 k-points, 1 k-point for the optics, 23 empty bands): 33 s on 4 vCPUs (Intel Xeon).", "Together these used 17 vCPU-minutes."]}}